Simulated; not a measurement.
{"formula": "PdAl", "space_group": "Pm-3m", "property": "surface energy and work function", "of": {"face": "(1 1 0)", "termination": "PdAl, with PdAl at 2.16 Å beneath it as cut"}, "method": {"name": "r²SCAN on a slab", "program": "dft", "known_error": "In our r²SCAN tests, work functions were 0.2 eV too low on average and up to 0.7 (37 faces of 16 crystals), and five elements' mean surface energies within 21% of measurement; compounds' are untested."}, "notes": ["The surface stress is rough: in our test on one face of a metal, it went from 0.8 to 1.9 N/m with the mesh and the thickness.", "The cut breaks 30.4 Pd–Al (2.64 Å), 15.2 Al–Al (3.05 Å) and 15.2 Pd–Pd (3.05 Å) bonds per nm², for the two new faces together.", "The slab is bare and stoichiometric. A learned potential (PET-OMat) chose its cut and starting positions, from which r²SCAN relaxed it. A reconstruction may have been missed, and no other thickness was tried.", "The remaining notes are on the crystal's structure and ground state.", "A real form can lie above another if it is made at high pressure or temperature. DFT can also misrank two forms, as r²SCAN puts rutile above anatase, and hcp Co above bcc."], "structure": {"cell": {"a": 3.052}, "sites": [["Pd", "1a", 0, 0, 0], ["Al", "1b", 0.5, 0.5, 0.5]], "relaxed_in": "r²SCAN", "starting_structure": "a calculated one from the Materials Project", "slab": {"atoms": 14, "thickness_A": 15.1, "surface_cell": {"a": 3.05, "b": 4.32, "gamma": 90.0}}}, "values": {"surface_energy_J_per_m2": 1.33, "work_function_eV": 4.84, "tensile_surface_stress_averaged_over_directions_N_per_m": 3.1, "outer_atoms_move_out_from_slab_middle_A": {"Pd": -0.09, "Al": 0.02}}, "ground_state": {"method": "r²SCAN", "program": "dft", "energy_above_hull_meV_per_atom": 35, "magnetic_order": "none"}, "notes_on_the_results": {"notes": ["The remaining notes are on the crystal's structure and ground state.", "The crystal lies 35 meV per atom above another structure of this formula, one from the Materials Project in space group P2_13."]}, "run_times": {"this_property": ["The learned potential PET-OMat, first guess at the structure, which DFT may not use (2 atoms): 6 s on 4 vCPUs (Intel Xeon).", "The learned potential PET-OMat, screening and relaxations of candidate slabs, 3 runs (at most 112 atoms): from 21 s (1 face) to 71 s (7 faces) on 16 vCPUs, summing to 1.9 min.", "r²SCAN relaxation in a fixed cell (14 atoms, 108 k-points, cell with vacuum, 4 steps): 42 s on 4 vCPUs (Intel Xeon Platinum 8488C).", "r²SCAN relaxation in a fixed cell, 5 runs (cell with vacuum): from 7 s (20 atoms, 81 k-points, 4 steps) to 25 s (36 atoms, 45 k-points, 5 steps) on 16 vCPUs (AMD EPYC), summing to 74 s.", "r²SCAN single point, 8 runs: from 11 s (2 atoms, 7,128 k-points) to 90 s (14 atoms, 234 k-points, cell with vacuum) on 4 vCPUs, summing to 4.0 min.", "r²SCAN single point, 4 runs (cell with vacuum): from 13 s (20 atoms, 169 k-points) to 28 s (36 atoms, 104 k-points) on 16 vCPUs (AMD EPYC), summing to 73 s.", "Together these used 89 vCPU-minutes.", "These runs were for 6 cuts of its faces together."]}}